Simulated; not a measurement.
{"formula": "CaNb4O6", "space_group": "P4/mmm", "property": "orbital make-up of the electronic states", "method": {"name": "r²SCAN, with Löwdin's projections of the states", "program": "our DFT code", "known_error": "In our tests on 61 crystals, our DFT code and VASP agreed within 0.05 eV on a centre and 1 point on a share nine times in ten, but another choice of orbitals often changes a share by 10 to 60% of itself, and typically moves a centre by 0.1 eV, or by 0.3 for an early metal's d and 0.7 for a metal's p."}, "notes": ["Our DFT code projects the states on free atoms' orbitals, made orthogonal by Löwdin's method, and our own script averages over energy, so counts and shares are approximate.", "A shell's centre is the mean energy of the middle 80% of its filled states, over all its element's atoms, and its marks are the means around their 10% and 90% points. Its count includes its share of the bonds, so a formally empty shell has one too.", "What a shell has below the lowest energy that is counted, as in the 2s bands of N, O and F, is left out, so its count can be short.", "Energies are from the Fermi level, and states are counted down to −12 eV. A shell may have gaps between its marks, so its centre is a mean and needn't be a level. Weight in a distant band can pull a mark far out, and the centre too.", "Densities of states are of both spins, and are converged to about 5%, except beside narrow peaks and in dips. Those at the Fermi level are averaged over about 0.1 eV, so beside a steep edge they take in its tail.", "The rest of the states lies in shells that aren't named, such as most elements' outer s, or in no orbital, as between the atoms. Most metals' empty p shells aren't projected on, so their neighbours' counts and shares take in part of that weight.", "The empty d shell of Ca is projected on for the shares, and not for the counts.", "The d shell of Ca is wide enough to take in part of the neighbours' states, so its weight at the Fermi level can be too high."], "structure": {"cell": {"a": 4.164, "c": 8.003}, "sites": [["Ca", "1a", 0, 0, 0], ["Nb", "2e", 0, 0.5, 0.5], ["Nb", "2h", 0.5, 0.5, 0.2498], ["O", "1b", 0, 0, 0.5], ["O", "1c", 0.5, 0.5, 0], ["O", "4i", 0, 0.5, 0.2327]], "relaxed_in": "r²SCAN", "starting_structure": "a calculated one from the Alexandria database"}, "values": {"filled_shells": {"Nb 4d": {"electrons_per_atom": 3.4, "centre_eV": -3.82, "lower_mark_eV": -7.7, "upper_mark_eV": -0.6}, "O 2p": {"electrons_per_atom": 4.9, "centre_eV": -6.04, "lower_mark_eV": -7.8, "upper_mark_eV": -4.1}}, "states_at_the_fermi_level_per_eV_per_atom": 0.2, "mean_states_per_eV_per_atom_in_ranges_from_the_fermi_level": {"−1.5 to 0 eV": 0.24, "−0.3 to 0 eV": 0.21, "0 to 0.3 eV": 0.21, "0 to 1.5 eV": 0.41}, "shares_at_the_fermi_level_percent": {"Nb 4d": 81, "O 2p": 12, "Ca 3d": 1, "the rest": 6}, "states_at_the_fermi_level_per_eV_per_atom_of_its_element": {"Ca 3d": 0.034, "Nb 4d": 0.46, "O 2p": 0.044}}, "ground_state": {"method": "r²SCAN", "program": "our DFT code", "energy_above_hull_meV_per_atom": 94, "magnetic_order": "none"}, "notes_on_the_results": {"notes": ["Within 1.5 eV of the Fermi level the density of states, per eV and atom and averaged over about 0.1 eV, is highest (0.68) at the upper end of that range. Within 1.5 eV of the Fermi level it is lowest (0.16) at −1.25 eV."]}, "run_times": {"this_property": ["Our DFT code, r²SCAN single point with density of states, 2 runs (11 atoms, 405 k-points, 2,048-point k-mesh for the density of states): 12 to 13 s each on 16 vCPUs (AMD EPYC).", "Of these, the runs added for the analysis of the shells (methods run: r²SCAN) used 3.5 vCPU-minutes.", "Of these, the runs added for the analysis of the Fermi level (methods run: r²SCAN) used 3.2 vCPU-minutes.", "A calculation may also rest on runs that weren't added for it."]}}